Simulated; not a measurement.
{"material": "amorphous Si₇₅Y₂₅ oxide", "family": "silicate glasses and oxynitrides", "design": {"base": "Si", "second": "Y", "second_percent": 25, "third": null, "third_percent": 0, "fourth": null, "fourth_percent": 0, "nitrogen": 0}, "nominal_atomic_percent": {"O": 65.22, "Si": 26.09, "Y": 8.7}, "method": "One cell of this glass, which learned potentials quenched from the melt and DFT then relaxed. One cell's values scatter about the glass's. Springs kept the hot anions from pairing. So fast a quench leaves more disorder than a real glass has, and the composition may really crystallise or unmix. VASP then calculated the cells in r²SCAN+rVV10 at one k-point, without spin. A cell counts as relaxed if no force is over 0.15 eV/Å. A learned potential proposes how the ions follow a strain or a field, and directions in which it slides are pinned. That can leave one cell's modulus a fifth too high. The moduli are Voigt's averages, an upper bound. Neighbours are counted within 1.32 times the cation's usual distance to its three nearest anions, and their means are over the cations. The mean bond length averages each kind of bond's median. The formation energy is from the elements' crystals and molecules, whose runs had their own cutoff and k-meshes, with no correction. The electrons' responses are plain r²SCAN's. The spectrum is of independent electrons on a finer mesh, with the empty bands raised by HSE06's shift. Tauc's line is fitted where α is 30,000 to 200,000 per cm, and no gap is given where it ends well below the cells' lowest transitions. The index is at 633 nm, from ε∞ in a finite field, with that spectrum's dispersion.", "check_against_measurements": {"summary": "Against measurements on dense films and bulk glasses of oxides and oxynitrides, this method's mean error, and its root-mean-square error in a change, were: density 1% low and 5% (45 cases); Young's modulus 18% low and 21% (29 cases); index 1% high and 3% (34 cases); dielectric constant κ 3% low and 37% (76 cases); Tauc gap 13% low and 23% (31 cases, and 1 with no value). Over amorphous materials of all sorts, they were 1% high and 2% for 50 bond lengths, and 1% high and 13% for 53 coordination numbers. No formation energy or thermal conductivity was compared.", "properties": {"density": {"bar": "met", "least_change_taken_as_resolved": "12%"}, "Young's modulus": {"bar": "missed, with an error in a change of 21% (23% among films), against a bar of 11% and 64% for predicting no change", "least_change_taken_as_resolved": "26%"}, "refractive index": {"bar": "missed, with an error in a change of 4.1% among films, against a bar of 3.5% and 19% for predicting no change", "least_change_taken_as_resolved": "7%"}, "dielectric constant κ": {"bar": "missed, with an error in a change of 37% (45% among films), against a bar of 15% and 90% for predicting no change", "least_change_taken_as_resolved": "57%"}, "Tauc gap": {"bar": "missed, with an error in a change of 23%, against a bar of 9% and 39% for predicting no change", "least_change_taken_as_resolved": "26%"}, "mean bond length": {"bar": "missed, with an error in a change of 2.7% among films, against a bar of 2% and 22% for predicting no change", "least_change_taken_as_resolved": "4%"}, "mean coordination number": {"bar": "missed, with an error in a change of 13% (15% among films), against a bar of 10% and 69% for predicting no change", "least_change_taken_as_resolved": "17%"}}}, "atoms_in_the_cell": {"O": 64, "Si": 26, "Y": 8}, "density_g_per_cm3": 2.777, "youngs_modulus_gpa": 61.13, "mean_coordination": 4.5, "mean_bond_length_angstrom": 1.83, "formation_energy_ev_per_atom": -3.142, "bulk_modulus_gpa": 40.183, "shear_modulus_gpa": 24.521, "failures": [], "structure_from_the_learned_potential": {"cubic_cell_side_angstrom": 11.429, "positions_angstrom": {"O": [[10.849, 8.944, 2.739], [3.213, 9.322, 0.6], [9.586, 1.692, 8.253], [8.304, 8.136, 3.99], [0.25, 11.217, 4.948], [5.797, 4.948, 7.538], [5.819, 7.121, 3.258], [10.71, 5.421, 6.436], [4.62, 3.531, 9.411], [10.705, 2.334, 3.255], [8.918, 11.09, 6.658], [8.383, 2.263, 2.599], [9.562, 4.621, 3.239], [7.178, 8.923, 1.734], [9.917, 7.839, 7.585], [7.271, 1.722, 7.098], [4.222, 9.152, 7.451], [1.931, 9.225, 9.58], [10.065, 9.435, 0.177], [7.888, 10.659, 11.208], [8.448, 8.489, 9.721], [8.184, 3.941, 8.136], [11.424, 11.368, 7.473], [2.844, 7.18, 10.654], [3.476, 5.939, 4.198], [7.132, 0.233, 2.017], [0.886, 8.192, 0.51], [4.102, 10.715, 5.306], [2.245, 2.387, 8.575], [1.723, 5.303, 0.704], [11.295, 2.238, 6.175], [7.475, 1.938, 9.763], [0.514, 3.938, 9.608], [1.051, 6.923, 7.404], [3.685, 8.511, 3.85], [6.654, 4.963, 10.065], [0.892, 1.298, 10.52], [2.461, 3.948, 2.768], [3.6, 6.854, 1.776], [9.207, 3.603, 0.7], [3.995, 10.831, 2.644], [9.944, 6.254, 9.67], [5.451, 10.56, 0.453], [0.863, 10.937, 1.046], [1.782, 4.205, 5.387], [2.372, 3.149, 11.321], [3.229, 5.356, 8.013], [4.15, 0.419, 7.731], [9.662, 10.717, 9.288], [2.162, 1.087, 6.31], [7.428, 0.702, 4.689], [10.25, 6.946, 1.228], [6.044, 9.629, 3.926], [9.401, 11.235, 3.267], [10.934, 7.83, 5.286], [5.762, 3.165, 0.431], [4.372, 5.285, 11.341], [3.228, 0.474, 0.27], [1.487, 1.845, 1.715], [7.735, 6.534, 8.199], [0.711, 5.693, 3.71], [0.001, 3.824, 1.474], [4.033, 2.992, 6.945], [6.296, 10.725, 6.702]], "Si": [[4.436, 9.945, 3.94], [4.663, 10.554, 6.848], [7.102, 5.095, 8.504], [9.843, 3.343, 2.223], [3.191, 1.674, 7.407], [6.92, 10.352, 1.039], [9.039, 7.252, 8.841], [0.573, 0.8, 6.195], [8.095, 2.343, 8.376], [9.041, 9.794, 10.44], [3.946, 10.673, 1.014], [9.915, 0.148, 7.973], [6.877, 8.381, 3.272], [3.113, 6.089, 0.44], [2.155, 4.993, 4.0], [7.419, 0.359, 6.278], [1.505, 2.717, 10.011], [1.636, 0.772, 0.455], [1.646, 3.589, 1.381], [5.351, 4.179, 10.721], [2.129, 8.661, 11.045], [10.877, 8.471, 1.175], [4.408, 4.229, 7.955], [8.129, 0.787, 3.225], [4.166, 7.072, 3.262], [11.014, 7.016, 6.686]], "Y": [[9.905, 9.675, 4.798], [10.23, 6.718, 3.399], [7.536, 2.146, 0.413], [0.117, 0.38, 2.85], [1.205, 4.604, 7.516], [10.786, 5.195, 11.275], [2.886, 7.747, 8.32], [11.007, 3.857, 4.84]]}}, "structure_relaxed_by_dft": {"cubic_cell_side_angstrom": 11.381, "positions_angstrom": {"O": [[10.841, 8.911, 2.742], [3.125, 9.267, 0.656], [9.592, 1.716, 8.268], [8.272, 8.088, 3.989], [0.247, 11.129, 4.941], [5.805, 4.907, 7.486], [5.783, 7.085, 3.248], [10.657, 5.417, 6.392], [4.591, 3.523, 9.363], [10.672, 2.274, 3.222], [8.918, 11.063, 6.671], [8.354, 2.228, 2.574], [9.517, 4.573, 3.217], [7.168, 8.868, 1.717], [9.862, 7.853, 7.535], [7.307, 1.783, 7.034], [4.236, 9.109, 7.404], [1.948, 9.201, 9.525], [9.958, 9.408, 0.233], [7.833, 10.681, 11.169], [8.375, 8.51, 9.675], [8.217, 3.978, 8.127], [0.047, 11.319, 7.481], [2.839, 7.149, 10.613], [3.457, 5.904, 4.212], [7.052, 0.211, 2.038], [0.812, 8.111, 0.428], [4.12, 10.715, 5.291], [2.224, 2.394, 8.51], [1.708, 5.268, 0.694], [11.218, 2.192, 6.145], [7.41, 1.958, 9.688], [0.505, 3.949, 9.556], [1.042, 6.912, 7.392], [3.658, 8.493, 3.852], [6.621, 4.957, 10.025], [0.852, 1.306, 10.446], [2.471, 3.913, 2.75], [3.553, 6.83, 1.791], [9.172, 3.546, 0.661], [3.964, 10.808, 2.634], [9.905, 6.294, 9.637], [5.398, 10.45, 0.443], [0.833, 10.865, 0.99], [1.767, 4.142, 5.375], [2.368, 3.128, 11.253], [3.225, 5.346, 7.956], [4.135, 0.427, 7.725], [9.669, 10.705, 9.299], [2.169, 1.083, 6.249], [7.425, 0.678, 4.684], [10.159, 6.912, 1.256], [6.028, 9.594, 3.9], [9.357, 11.151, 3.226], [10.916, 7.816, 5.255], [5.747, 3.111, 0.421], [4.364, 5.248, 11.327], [3.2, 0.45, 0.221], [1.482, 1.814, 1.682], [7.682, 6.554, 8.167], [0.707, 5.633, 3.694], [11.379, 3.795, 1.462], [4.032, 2.983, 6.884], [6.302, 10.707, 6.723]], "Si": [[4.423, 9.925, 3.929], [4.668, 10.529, 6.835], [7.09, 5.098, 8.47], [9.805, 3.3, 2.193], [3.183, 1.676, 7.356], [6.868, 10.298, 1.039], [8.985, 7.278, 8.802], [0.585, 0.774, 6.171], [8.101, 2.377, 8.339], [8.985, 9.793, 10.418], [3.899, 10.614, 1.008], [9.922, 0.172, 7.978], [6.852, 8.332, 3.256], [3.101, 6.06, 0.447], [2.149, 4.938, 3.994], [7.423, 0.38, 6.279], [1.49, 2.719, 9.947], [1.61, 0.754, 0.411], [1.641, 3.558, 1.368], [5.333, 4.147, 10.68], [2.093, 8.619, 10.99], [10.805, 8.43, 1.184], [4.402, 4.215, 7.901], [8.089, 0.76, 3.209], [4.132, 7.045, 3.272], [10.967, 7.009, 6.658]], "Y": [[9.838, 9.628, 4.805], [10.18, 6.672, 3.415], [7.512, 2.078, 0.385], [0.133, 0.316, 2.835], [1.191, 4.599, 7.479], [10.733, 5.196, 11.227], [2.899, 7.717, 8.274], [10.932, 3.8, 4.815]]}}, "run_times": ["melt and quench on the learned potential PET-MAD-S 1.6 (with VASP's single points, to correct its pressure), 6 runs (98 to 103 atoms): 5,179 to 6,563 s each on 4 vCPUs (AMD EPYC).", "r²SCAN+rVV10 relaxation in VASP, 6 runs (98 to 103 atoms): 454 to 1,474 s each on 16 vCPUs (AMD EPYC, Intel Xeon).", "r²SCAN response to a field in VASP, 4 runs (98 to 103 atoms): 1,644 to 3,008 s each on 16 vCPUs (AMD EPYC, Intel Xeon).", "r²SCAN+rVV10 force constants in VASP, 4 runs (98 to 103 atoms): 457 to 1,155 s each on 16 vCPUs (AMD EPYC, Intel Xeon).", "r²SCAN+rVV10 elastic constants in VASP, 6 runs (98 to 103 atoms): 714 to 1,107 s each on 16 vCPUs (AMD EPYC, Intel Xeon).", "HSE06 levels in VASP, 4 runs (98 to 103 atoms): 197 to 326 s each on 16 vCPUs (AMD EPYC).", "r²SCAN optical spectrum in VASP, 4 runs (98 to 103 atoms): 409 to 1,090 s each on 16 vCPUs (AMD EPYC, Intel Xeon).", "r²SCAN response to a field in VASP (again, by damped steps, as the Born charges had missed their sum rule) (98 atoms): 3,013 s on 16 vCPUs (AMD EPYC)."]}